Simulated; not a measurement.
{"step": "SiI3CH3* → SiI2CH3* + I*", "face": "Mo₅Si₃(110)", "about": "Part of a network of reactions for the thermal atomic layer deposition of Mo5Si3 on itself. The slab was cut from the crystal at rev-vdW-DF2's lattice (a = 9.661, c = 4.905 Å), and is 6.8 Å thick, with its lowest 39% of atoms held and Si outermost. In rev-vdW-DF2 it had the lowest surface energy of 18 endings of 3 low-index faces that aren't polar, each in its smallest cell, at chemical potentials midway between those of the film's equilibria with its two neighbouring solids. In rev-vdW-DF2's tests of this slab with Cl, CO and an adatom, a finer k-mesh than the energies' moved an energy of adsorption by up to 0.01 eV (0.7%), a wider cell (where the site was the same) by 0.010 eV (0.5%), and more held layers by 0.11 eV (5.8%), where the percentages are of those energies' mean size.", "method": "Plane-wave PAW DFT in our DFT code. rev-vdW-DF2 made the structures and vibrations, from starts that learned potentials proposed, and r²SCAN+rVV10, optB88-vdW and RPBE are single points on those structures. optB88-vdW is close kin to rev-vdW-DF2, so their agreement shows little, and RPBE has no dispersion, so it binds large fragments too weakly. A star marks what is adsorbed. Each fragment is alone in its cell on a clean face, where a film that grows is crowded and rough. Energies are electronic, with no zero-point energy unless they say so. The slab is Mo30Si24, with its lowest 21 atoms held, in a cell of 1.01 nm² by 25 Å, with a dipole correction. Its k-mesh is 2×2 shifted for structures and 3×3 for energies, which are extrapolated from a Gaussian smearing of 0.2 eV. Each energy had a search for lower electronic states. rev-vdW-DF2's also tested for a magnet, and the other methods have spin only where it found one. Wavenumbers are with the slab held still, so by the reduced mass the stretch of a bond to one of its atoms is too low, by up to about half where that atom is much the lighter. Reactants and products are each at their lowest found, and apart, from runs that aren't among those timed here. For a metal complex that any cycle doses, a whole silane, H2, O2, O3 and N2O, that is only among the forms in which it lands from the gas. Free molecules and solids were relaxed in rev-vdW-DF2 too, in cells and meshes of their own, and each method has one cutoff for them and the slab. Atoms count as bonded within 1.22 times the sum of their covalent radii plus 0.1 Å, and hollows of different stacking aren't told apart.", "search": "The learned potential PET-MAD began 18 scans and 40 guesses with the bonds half made, and refined the lowest, which it also tried at 24 other places. Another learned potential climbed from 32 copies of the lowest tops. DFT tried 3 of the lowest paths, and a lower one may exist. Moves between sites and conformers are taken to be faster than the step. One calculator jumped between all these structures, which is the likely cause of any warning on its trajectory's energy.", "known_errors": ["Against 15 barriers of small molecules on Ru, Rh, Ir and NiAl, derived from measurements (three are those of functionals that match molecular beams, one of them RPBE), the mean absolute error was 0.41 eV (46% of the mean size) in rev-vdW-DF2, 0.50 (55%) in r²SCAN+rVV10, 0.35 (39%) in optB88-vdW and 0.16 (18%) in RPBE. On average rev-vdW-DF2 put the 7 from the gas 0.56 eV (77%) too low, the 5 splittings on the surface 0.29 eV (31%) too low and the 3 recombinations 0.28 eV (22%) too high. In rev-vdW-DF2, 29 differences between them of over 0.2 eV (0.87 on average) were 58% off, and 86% had the right sign. So rev-vdW-DF2 missed our pass mark (0.2 eV and 25%, with differences under 50% off and 85% right in sign). RPBE met it. Trends between faces are barely tested. No measured case had a halogen, a precursor or a large ligand, or was on Mo or a silicide.", "A random 162 steps were searched again on PET-MAD alone, about three times as hard and from another seed. In rev-vdW-DF2 its top was over 0.1 eV lower (about 14% of a typical barrier) in 24, and that much higher in 11. Only 10 of the lower ones were converged saddles that lead to the products, and those were at most 0.5 eV lower.", "As a test of the program alone, VASP made r²SCAN+rVV10 single points on the same structures for 1099 steps of smaller fragments without spin. Its barriers differed from our DFT code's by a mean 0.004 eV (0.6% of their mean size), and by at most 0.03."], "outcome": "The top is a saddle that was converged on DFT's forces, with a negative curvature along its mode. DFT relaxations from its two sides gave the structures before and after it. Those could stop at 0.05 eV/Å, so either may be a shelf and no true minimum. It's the highest point of a path of several stages, not all of which DFT followed. The reactants are still whole on both sides of this saddle, so it only changes how they're bound. A further search went on from there towards the products, and its top lies 0.91 eV lower in rev-vdW-DF2.", "top_above_the_reactants_eV": {"rev-vdW-DF2": 0.14, "r²SCAN+rVV10": 0.19, "optB88-vdW": 0.13, "RPBE": 0.32, "range": "0.19 eV, 97% of their mean size (0.06 eV without RPBE)"}, "top_above_the_free_molecule_eV": {"rev-vdW-DF2": -0.72, "r²SCAN+rVV10": -0.69, "optB88-vdW": -0.79, "RPBE": 0.62, "range": "1.41 eV, 200% of their mean size (0.10 eV without RPBE)", "signs": "differ, but only by RPBE's"}, "reaction_energy_eV": {"rev-vdW-DF2": -1.75, "r²SCAN+rVV10": -1.72, "optB88-vdW": -1.69, "RPBE": -1.24, "range": "0.51 eV, 32% of their mean size (0.06 eV without RPBE)", "signs": "agree"}, "rates": {"about": "By transition-state theory, at kT/h over the highest in free energy of the top and the two sides, with no tunnelling, diffusion or count of equivalent paths. Where two fragments meet, a constant is per site, and is to be multiplied by both coverages. The adsorbate's atoms vibrate harmonically on a rigid slab, with imaginary modes and those under 50 cm⁻¹ raised to that, which understates the entropy of what is loosely bound.", "°C": [200, 300, 400], "forward": {"rev-vdW-DF2_zero_point_change_to_the_top_eV": -0.01, "rev-vdW-DF2_prefactor_over_the_top_at_300_°C_per_s": "3.4e+12", "log10_rate_constant_per_s": {"rev-vdW-DF2": [11.2, 11.4, 11.6], "r²SCAN+rVV10": [10.5, 10.9, 11.2], "optB88-vdW": [11.2, 11.5, 11.6], "RPBE": [9.2, 9.8, 10.3], "range": [2.0, 1.7, 1.3], "range_without_RPBE": [0.7, 0.6, 0.4]}}, "backward": {"rev-vdW-DF2_zero_point_change_to_the_top_eV": -0.01, "rev-vdW-DF2_prefactor_over_the_top_at_300_°C_per_s": "5.8e+12", "log10_rate_constant_per_s": {"rev-vdW-DF2": [-7.3, -3.8, -1.3], "r²SCAN+rVV10": [-7.6, -4.0, -1.5], "optB88-vdW": [-6.6, -3.2, -0.8], "RPBE": [-3.8, -0.9, 1.2], "range": [3.8, 3.1, 2.7], "range_without_RPBE": [1.0, 0.8, 0.7]}}, "from_the_gas": {"about": "Of an ideal gas that is trapped at every collision, and then either leaves or takes this step, on 15 sites a nm².", "collisions_per_site_and_s_at_10_Pa": [3900.0, 3600.0, 3300.0], "log10_chance_per_collision": {"rev-vdW-DF2": [0.0, 0.0, -0.2], "r²SCAN+rVV10": [0.0, -0.1, -0.3], "optB88-vdW": [0.0, 0.0, -0.1], "RPBE": [-12.1, -10.7, -9.8], "range": [12.1, 10.7, 9.7], "range_without_RPBE": [0.0, 0.1, 0.2]}}}, "in_rev-vdW-DF2": {"apart": {"SiI3CH3*": "I to 2 Mo", "SiI2CH3*": "Si to 1 Mo and 1 Si; I to 1 Mo", "I*": "I to 2 Mo"}, "along_the_path": {"before": {"eV_against_the_top_on_the_structures_mesh": -0.06, "parting_Si5–I6_Å": 2.63, "bonded": "I to 2 Mo"}, "top": {"eV_against_the_top_on_the_structures_mesh": 0.0, "parting_Si5–I6_Å": 2.72, "bonded": "I to 2 Mo"}, "after": {"eV_against_the_top_on_the_structures_mesh": -1.54, "parting_Si5–I6_Å": 2.81, "bonded": "Si to 1 Si; I to 2 Mo (×2)"}}, "at_the_top": {"bonds_to_the_slab_Å": {"I6–Mo(s)": [2.8, 2.82]}, "own_bonds_Å": {"C1–H2": 1.1, "C1–H3": 1.1, "C1–H4": 1.1, "C1–Si5": 1.88, "Si5–I6": 2.72, "Si5–I7": 2.52, "Si5–I8": 2.48}, "bader_charge_e": -0.1, "bader_charges_e": {"C1": -0.72, "H2": 0.04, "H3": 0.04, "H4": 0.04, "Si5": 1.57, "I6": -0.25, "I7": -0.37, "I8": -0.44}, "work_function_eV": {"clean": 4.92, "with_it": 3.98}, "d_band_centre_of_the_bonded_atoms_when_clean_eV": -0.32, "largest_move_of_a_slab_atom_Å": 0.13, "wavenumbers_cm-1": "31i 11 15 31 31 56 68 81 101 123 139 171 176 286 346 674 741 766 1220 1390 1391 2942 3026 3031", "structure_Å": "C1 0.00 0.00 4.54; H2 -0.63 0.42 5.34; H3 0.64 0.80 4.13; H4 0.63 -0.79 4.96; Si5 -1.08 -0.69 3.17; I6 0.72 -1.94 1.54; I7 -2.53 1.17 2.27; I8 -2.47 -2.56 4.02; Mo(s) 1.52 -0.80 -0.90; Mo(s) -0.34 -2.81 -0.89"}}, "notes": ["SiI3CH3* is taken as it lands from the gas, with no full bond from its Si to the slab. A form with one may be much lower, and may be the one in which it lands on another face.", "In RPBE the reactant lies above the free molecule at this structure, so that method's rates here mean little."], "run_times": ["a search for a fragment's poses with the learned potential PET-MAD (62 atoms): 489 s on 16 vCPUs (AMD EPYC).", "a search for a step's saddles with the learned potential PET-MAD, 2 runs (62 atoms): 1,206 to 2,374 s each on 16 vCPUs (Intel Xeon).", "rev-vdW-DF2 search for a saddle and its ends in our DFT code, with the learned potential PET-MAD choosing the steps, 2 runs (62 atoms): 456 to 681 s each on 16 vCPUs (AMD EPYC, Intel Xeon).", "rev-vdW-DF2 relaxation of a slab in our DFT code (54 atoms): 20 s on 16 vCPUs (AMD EPYC).", "rev-vdW-DF2 single point on a slab in our DFT code, with a search for lower electronic states, 3 runs (54 to 62 atoms): 17 to 153 s each on 16 vCPUs (AMD EPYC, Intel Xeon).", "r²SCAN+rVV10 single point on a slab in our DFT code, with a search for lower electronic states, 2 runs (54 to 62 atoms): 51 to 122 s each on 16 vCPUs (AMD EPYC).", "optB88-vdW single point on a slab in our DFT code, with a search for lower electronic states, 2 runs (54 to 62 atoms): 41 to 173 s each on 16 vCPUs (Intel Xeon).", "RPBE single point on a slab in our DFT code, with a search for lower electronic states, 2 runs (54 to 62 atoms): 41 to 59 s each on 16 vCPUs (Intel Xeon).", "searches for saddles and their ends with a learned potential, and not DFT (62 atoms): 25 s on one shared H100.", "rev-vdW-DF2 force constants of an adsorbate by finite differences in our DFT code, 2 runs (62 atoms): 222 to 248 s each on 16 vCPUs (AMD EPYC, Intel Xeon)."]}